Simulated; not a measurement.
{"formula": "Mn4CuGaC2", "space_group": "P-6m2", "property": "relaxed structure and formation energy", "method": {"name": "r²SCAN", "program": "dft", "known_error": "On magnetic metals in our tests, it missed measured formation enthalpies by 0.08 eV per atom and volumes by 2% on average. Its competing phases and elements may have used any of our builds. Put on one zero, their energies agreed within 0.13 meV per atom in nine of ten, but about one magnetic run in fifty ended in another state."}, "notes": ["A learned potential took the relaxation's first steps, and DFT finished it. No distortion of lower symmetry was looked for, except any that an order of spins or orbitals brings, so the crystal may be unstable against one.", "The hull is built from a list of measured and predicted phases of these elements, in the same method. Most of those were relaxed by a learned potential and then loosely by DFT, which in a few left the potential's cell as it was.", "In our tests the cohesive energies of 22 transition metals missed by 0.4 eV per atom on average, and a compound carries its elements' errors in proportion.", "The states at the Fermi level are averaged over about 0.1 eV.", "A label such as Mn1 counts that element's sites, in the structure's order.", "Our list of phases has no other structure of this formula, so none was compared.", "r²SCAN can give a metal moments that are too large, or that the real one lacks, and can choose the wrong order."], "structure": {"cell": {"a": 2.863, "c": 12.549}, "sites": [["Mn", "2g", 0, 0, 0.3352], ["Mn", "2h", "1/3", "2/3", 0.1621], ["Cu", "1a", 0, 0, 0], ["Ga", "1d", "1/3", "2/3", 0.5], ["C", "2i", "2/3", "1/3", 0.2491]], "relaxed_in": "r²SCAN", "before_relaxation": {"source": "a calculated one from the Open Quantum Materials Database", "space_group": "P-6m2", "cell": {"a": 2.854, "c": 12.463}, "sites": [["Mn", "2g", 0, 0, 0.3363], ["Mn", "2h", "1/3", "2/3", 0.1649], ["Cu", "1a", 0, 0, 0], ["Ga", "1d", "1/3", "2/3", 0.5], ["C", "2i", "2/3", "1/3", 0.2495]]}}, "values": {"formation_energy_eV_per_atom": -0.073, "energy_above_hull_meV_per_atom": 58, "cohesive_energy_eV_per_atom": 4.43, "band_gap_eV": 0.0, "states_at_fermi_level_per_eV_per_atom": 0.23, "unenhanced_sommerfeld_coefficient_mJ_per_K2_per_mol_of_atoms": 0.54, "density_g_per_cm3": 7.03, "volume_Å3_per_atom": 11.14, "magnetic_order": "antiferromagnetic", "kind_of_order_is_decided_in_this_method": true, "net_moment_μB_per_formula_unit": 0.0, "dimensions_of_bonding": 3, "is_polar": false, "nearest_neighbours_Å": {"Mn–C": 1.98, "Mn–Cu": 2.62, "Mn–Ga": 2.65}, "neighbours": {"Mn1": "3 C at 1.98 Å, 3 Ga at 2.65 Å and 9 Mn (3 at 2.73 and 6 at 2.86 Å)", "Mn2": "3 C at 1.98 Å, 3 Cu at 2.62 Å and 9 Mn (3 at 2.73 and 6 at 2.86 Å)", "Cu": "6 Mn at 2.62 Å and 6 Cu at 2.86 Å [anticuboctahedron]", "Ga": "6 Mn at 2.65 Å and 6 Ga at 2.86 Å [anticuboctahedron]", "C": "6 Mn at 1.98 Å [CMn₆ octahedron]"}, "lowest_mixture_of_other_formulas": [{"formula": "Mn2GaC", "space_group": "P6_3/mmc", "share_of_atoms": 0.5, "formation_energy_eV_per_atom": -0.173, "structure_is_by_analogy": true}, {"formula": "Mn2Cu", "space_group": "I4/mmm", "share_of_atoms": 0.375, "formation_energy_eV_per_atom": -0.118, "structure_is_from": "our own calculations"}, {"formula": "C", "share_of_atoms": 0.125}], "energy_above_that_mixture_meV_per_atom": 58}, "notes_on_the_results": {"notes": ["Through its 3 C, each Mn shares edges with 3 Mn, and corners with 9 Mn (Mn–C–Mn 93 to 180°). That count leaves out Cu and Ga.", "The formation energy is relative to antiferromagnetic δ-Mn (lower in r²SCAN than its usual form), fcc Cu, α-Ga and graphite.", "It has no gap, as the valence and conduction bands overlap, by at least 0.63 eV."]}, "run_times": {"relaxation_and_ground_state": ["The learned potential PET-OMat, first guess at the structure, which DFT may not use (8 atoms): 9 s on 4 vCPUs (AMD EPYC).", "r²SCAN single point, 14 runs (8 atoms): from 9 s (128 k-points, spin-polarised) to 29 s (784 k-points, spin-polarised, light settings) on 4 vCPUs, summing to 4.5 min.", "r²SCAN single point, 14 runs (16 atoms, spin-polarised): from 10 s to 32 s (both of those: 392 k-points, light settings) on 16 vCPUs (AMD EPYC), summing to 4.3 min.", "r²SCAN relaxation, 7 runs (spin-polarised): from 11 s (8 atoms, 507 k-points, 6 steps) to 39 s (16 atoms, 240 k-points, 6 steps) on 16 vCPUs (AMD EPYC), summing to 2.6 min.", "r²SCAN single point with band energies, 3 runs (16 atoms, 578 k-points, spin-polarised): from 23 s (bands at 11 k-points) to 81 s (bands at 376 k-points) on 16 vCPUs (AMD EPYC), summing to 2.6 min.", "Together these used 2.8 vCPU-hours."]}}